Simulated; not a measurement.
{"formula": "MgCo5(P2O7)4", "space_group": "P-1", "property": "band gap", "method": {"name": "HSE06, without phonons or spin–orbit coupling", "program": "dft", "known_error": "In our tests on 44 magnetic insulators of 3d metals, HSE06 missed the measured gap, mostly an edge of absorption, by 0.7 eV on average, and was usually too wide."}, "notes": ["Whether the gap is direct is judged in the zone of the magnetic cell, which is twice as large as the crystal's primitive cell and folds its bands.", "HSE06 can hold up moments and open a false gap in a compound that is really a metal, as many with one d electron or a mixed valence are.", "The remaining notes are on the crystal's structure and ground state.", "r²SCAN+U can choose the wrong magnetic order, or give one to a crystal that really has none."], "values": {"band_gap_eV": 0.39, "gap_type": "direct", "least_direct_gap_eV": 0.39, "sizes_of_the_largest_moments_within_atomic_spheres_μB": {"Co": 3.08, "O": 0.17}}, "structure": {"cell": {"a": 7.196, "b": 7.896, "c": 9.986, "alpha": 71.89, "beta": 89.13, "gamma": 86.81}, "sites": [["Mg", "1a", 0, 0, 0], ["Co", "1b", 0, 0, 0.5], ["Co", "2i", 0.2356, 0.3487, 0.4385], ["Co", "2i", 0.2701, 0.3735, 0.8983], ["P", "2i", 0.007, 0.2702, 0.1912], ["P", "2i", 0.2321, 0.049, 0.7538], ["P", "2i", 0.3087, 0.6876, 0.1966], ["P", "2i", 0.3378, 0.7046, 0.4839], ["O", "2i", 0.0652, 0.9113, 0.8251], ["O", "2i", 0.0936, 0.2072, 0.3409], ["O", "2i", 0.1595, 0.6044, 0.8159], ["O", "2i", 0.1479, 0.1473, 0.6039], ["O", "2i", 0.1491, 0.3234, 0.077], ["O", "2i", 0.198, 0.1658, 0.8512], ["O", "2i", 0.2136, 0.8638, 0.4874], ["O", "2i", 0.1796, 0.5374, 0.2676], ["O", "2i", 0.2049, 0.85, 0.107], ["O", "2i", 0.2429, 0.528, 0.5382], ["O", "2i", 0.4043, 0.7312, 0.3276], ["O", "2i", 0.411, 0.9521, 0.7565], ["O", "2i", 0.4838, 0.2939, 0.4345], ["O", "2i", 0.471, 0.6227, 0.1238]], "relaxed_in": "r²SCAN+U (U = 2.3 eV on Co)", "starting_structure": "a calculated one from the Materials Project"}, "ground_state": {"method": "r²SCAN+U", "program": "dft", "energy_above_hull_meV_per_atom": 100, "band_gap_eV": 0.23, "magnetic_order": "antiferromagnetic", "kind_of_order_is_decided_in_this_method": false}, "run_times": {"this_property": ["HSE06 single point with band energies, 3 runs (84 atoms, 6 k-points, spin-polarised): from 2.5 min (bands at 3 k-points) to 5.6 min (bands at 7 k-points) on 32 vCPUs (Intel Xeon), summing to 11 min.", "PBEsol+U single point, 2 runs (84 atoms, 4 k-points, spin-polarised): 14 to 19 s each on 16 vCPUs (Intel Xeon).", "PBEsol+U search for the lowest filling of the orbitals (84 atoms, 4 k-points, spin-polarised, light settings): 6.9 min on 16 vCPUs (Intel Xeon).", "Together these used 8.0 vCPU-hours."]}}